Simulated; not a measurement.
{"formula": "TlU3O9", "space_group": "Cmmm", "property": "relaxed structure and formation energy", "method": {"name": "r²SCAN+U (U = 1 eV on uranium)", "program": "dft", "known_error": "On oxides and halides of Ce and uranium in our tests, it missed measured formation enthalpies by 0.04 eV per atom on average."}, "notes": ["A learned potential took the relaxation's first steps, and DFT finished it. No distortion of lower symmetry was looked for, except any that an order of spins or orbitals brings, so the crystal may be unstable against one.", "The values with spin–orbit coupling rest on a further run, with no atom moved and the spins started along c. All the others leave it out.", "The hull is built from a list of measured and predicted phases of these elements, in the same method. Most of those were relaxed by a learned potential and then loosely by DFT, which in a few left the potential's cell as it was.", "The energies of the metals with a U, and of O₂, F₂ and Cl₂, each have a shift that is fitted to measured formation enthalpies.", "A label such as U1 counts that element's sites, in the structure's order.", "The formation energy is relative to hcp Tl, uranium's fitted energy and O₂'s fitted energy.", "The moments on uranium are the spins alone, without the orbital moment, which opposes the spin and is usually as large or larger. The real moments on uranium, and their order, may be quite different, or they may vanish.", "Uranium has no stable isotope, so this crystal is radioactive.", "Its gap is called direct or indirect in the zone of the magnetic cell, which is twice as large as the crystal's primitive cell and folds its bands.", "The formation energy isn't corrected for spin–orbit coupling.", "In our tests on UO₂, CeO₂ and CeF₃, the gap in r²SCAN+U was about 1 to 3 eV too narrow (against the measured gaps in Chen and Kaltsoyannis, J. Phys. Chem. C 126, 11426, 2022; Lukens et al., Chemical Science, 2023; and Itoh et al., Journal of Luminescence, 2009).", "With spin–orbit coupling a gap in r²SCAN+U is usually too narrow, so it needn't be nearer the real one than the gap without.", "r²SCAN+U can choose the wrong magnetic order, or give one to a crystal that really has none.", "With a U, an order of the f orbitals can distort a crystal far more than it really does."], "caution": "Some of these results are doubtful; see the notes after them.", "structure": {"cell": {"a": 8.106, "b": 13.835, "c": 4.167}, "sites": [["Tl", "2a", 0, 0, 0], ["U", "2c", 0.5, 0, 0.5], ["U", "4f", 0.25, 0.25, 0.5], ["O", "2b", 0.5, 0, 0], ["O", "4e", 0.25, 0.25, 0], ["O", "4j", 0, 0.2102, 0.5], ["O", "8q", 0.1981, 0.3937, 0.5]], "relaxed_in": "r²SCAN+U (U = 1 eV on uranium)", "before_relaxation": {"source": "a calculated one from the Alexandria database", "space_group": "P6/mmm", "cell": {"a": 8.082, "c": 4.185}, "sites": [["Tl", "1a", 0, 0, 0], ["U", "3g", 0.5, 0, 0.5], ["O", "3f", 0.5, 0, 0], ["O", "6m", 0.2067, 0.4134, 0.5]]}}, "values": {"formation_energy_eV_per_atom": -2.983, "energy_above_hull_meV_per_atom": 36, "band_gap_eV": 1.43, "gap_is_direct": true, "least_direct_gap_eV": 1.43, "density_g_per_cm3": 7.55, "volume_Å3_per_atom": 17.97, "magnetic_order": "antiferromagnetic", "kind_of_order_is_decided_in_this_method": true, "net_moment_μB_per_formula_unit": 0.0, "band_gap_with_spin_orbit_eV": 0.99, "dimensions_of_bonding": 3, "is_polar": false, "nearest_neighbours_Å": {"U–O": 2.03, "Tl–O": 3.53}, "neighbours": {"Tl": "18 O (12 at 3.53 to 3.58 and 6 at 4.01 to 4.05 Å)", "U1": "6 O (2 at 2.08 and 4 at 2.18 Å) [UO₆ octahedron, angles 85 to 95°]", "U2": "6 O (2 at 2.03, 2 at 2.08 and 2 at 2.10 Å) [UO₆ octahedron, angles 87 to 93°]", "O1": "2 U at 2.08 Å (180° apart)", "O2": "2 U at 2.08 Å (180° apart) and 2 Tl at 4.01 Å", "O3 and O4": "2 U at 2.03 to 2.18 Å (144 to 150° apart) and 2 Tl at 3.53 to 3.58 Å"}, "lowest_mixture_of_other_formulas": [{"formula": "U3O8", "space_group": "Cmcm", "share_of_atoms": 0.423, "formation_energy_eV_per_atom": -3.374}, {"formula": "Tl2U2O7", "space_group": "Imma", "share_of_atoms": 0.423, "formation_energy_eV_per_atom": -2.617, "structure_is_by_analogy": true}, {"formula": "UO3", "space_group": "I4/mmm", "share_of_atoms": 0.154, "formation_energy_eV_per_atom": -3.15, "structure_is_from": "our own calculations"}], "energy_above_that_mixture_meV_per_atom": 36}, "notes_on_the_results": {"notes": ["The crystal's relaxation began in space group P6/mmm with 13 atoms in the primitive cell, and didn't keep that symmetry.", "Through its 18 O, Tl shares faces with 2 Tl and 12 U, and corners with 6 Tl. Through its 6 O, each U shares faces with 4 Tl, and corners with 6 U (U–O–U 144 to 180°).", "No other structure of this formula was found to lie lower.", "Occupations of the f shells' natural orbitals, out of 1 for each spin, with U = 1 eV on uranium: U2, 0.32, 0.26 × 2, 0.14 × 2, 0.13, 0.00 in both spins; U1, majority 0.99, 0.27, 0.20, 0.19, 0.08 × 2, 0.07 and minority 0.19, 0.16, 0.15, 0.08 × 2, 0.06, 0.00. These 5f orbitals are found without spin–orbit coupling, which would mix them, so the real states are combinations of them.", "The electrons with a U may settle in several states, and this is the lowest that a search found in this cell. The orbitals with a U have less symmetry than the starting structure, and the atoms were free to follow."]}, "run_times": {"relaxation_and_ground_state": ["The learned potential PET-OMat, first guess at the structure, which DFT may not use (13 atoms): 7 s on 4 vCPUs (Intel Xeon).", "r²SCAN+U single point, 14 runs: from 27 s (13 atoms, 54 k-points, light settings) to 2.4 min (26 atoms, 3×3×3 k-mesh, spin-polarised, light settings) on 4 vCPUs, summing to 17 min.", "r²SCAN+U single point, 2 runs (26 atoms, spin-polarised, light settings): 23 s (24 k-points) and 30 s (32 k-points) on 16 vCPUs (AMD EPYC).", "r²SCAN+U search for the lowest filling of the orbitals, 3 runs (spin-polarised, light settings): from 65 s (26 atoms, 8 k-points) to 3.1 min (13 atoms, 16 k-points) on 4 vCPUs, summing to 7.2 min.", "r²SCAN+U relaxation, 6 runs (spin-polarised): from 32 s (13 atoms, 168 k-points, 2 steps) to 7.9 min (13 atoms, 105 k-points, 12 steps) on 16 vCPUs, summing to 15 min.", "r²SCAN+U single point with band energies, 3 runs (26 atoms, spin-polarised): from 31 s (16 k-points, bands at 12 k-points) to 73 s (90 k-points, bands at 17 k-points) on 16 vCPUs (AMD EPYC), summing to 2.7 min.", "r²SCAN+U+SOC single point with band energies, 2 runs (26 atoms, 16 k-points): 7.4 min (bands at 12 k-points) and 13 min (with a search for the band edges over many further k-points) on 16 vCPUs.", "Together these used 12 vCPU-hours."]}}